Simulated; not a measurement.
{"formula": "Ba3In(BO3)3", "space_group": "R-3", "property": "Seebeck coefficient against doping and temperature", "of": {"carriers": "electrons"}, "method": {"name": "Boltzmann equation at a constant relaxation time, on r²SCAN's bands with spin–orbit coupling", "program": "The DFT code and BoltzTraP2 26.3.1", "known_error": "In our only tests with gaps over 1 eV in r²SCAN, on three oxides and TiCoSb, whose gaps reach 2.2 eV, it fell short of all 14 measured coefficients, typically by a third."}, "notes": ["BoltzTraP2 interpolated the bands from 77 k-points that symmetry leaves distinct, and misses further points near the edges by about 2 meV.", "Each mass is that of one parabolic band with as many electrons and the same conductivity or Seebeck coefficient.", "The values without an axis are for grains of all orientations side by side.", "While one sign of carrier conducts, the coefficient depends on how the relaxation time changes with energy, and not on its length. The second set of values has scattering in proportion to the density of states, which in doped crystals missed measurements by more, nearly always falling short, and sometimes had the wrong sign.", "The highest power factor is sought among the dopings of 10¹⁷ to 10²¹ per cm³ that give the coefficient the carriers' own sign, and leave the Fermi level within 0.5 eV of the gap.", "Doping only moves the Fermi level in the static crystal's bands, which is crude at 10²¹ per cm³. Phonon drag and polarons are left out, and whether the crystal can be so doped or so heated isn't calculated.", "The remaining notes are on the crystal's structure and ground state.", "The gap in r²SCAN is typically 20 to 30% too narrow, by our tests."], "values": {"net_doping_per_cm3": [1e+18, 1e+19, 1e+20, 1e+21], "seebeck_coefficient_microvolt_per_K": {"300 K": [-438, -245, -87, -15], "600 K": [-529, -333, -152, -24], "900 K": [-581, -384, -194, -33]}, "seebeck_coefficient_with_scattering_by_density_of_states_microvolt_per_K": {"300 K": [-385, -196, -53, 20], "600 K": [-474, -278, -102, 28], "900 K": [-523, -326, -138, 23]}, "seebeck_coefficient_by_axis_microvolt_per_K": {"a": {"300 K": [-437, -244, -87, -9], "600 K": [-527, -331, -149, -15], "900 K": [-577, -380, -190, -23]}, "c": {"300 K": [-439, -246, -89, -21], "600 K": [-532, -336, -155, -34], "900 K": [-586, -389, -200, -44]}}, "conductivity_over_relaxation_time_1e18_per_ohm_m_s": {"300 K": [0.042, 0.41, 3.9, 22], "600 K": [0.038, 0.38, 3.6, 20], "900 K": [0.034, 0.34, 3.2, 17]}, "conductivity_over_relaxation_time_by_axis_1e18_per_ohm_m_s": {"a": {"300 K": [0.038, 0.37, 3.4, 18], "600 K": [0.034, 0.34, 3.2, 16], "900 K": [0.03, 0.3, 2.8, 14]}, "c": {"300 K": [0.05, 0.5, 4.7, 31], "600 K": [0.047, 0.46, 4.4, 28], "900 K": [0.042, 0.42, 4.0, 24]}}, "fermi_level_above_the_conduction_band_bottom_eV": {"300 K": [-0.07, 0.0, 0.11, 0.42], "600 K": [-0.19, -0.07, 0.09, 0.4], "900 K": [-0.34, -0.16, 0.04, 0.37]}, "conductivity_mass_in_electron_masses": {"300 K": [0.67, 0.68, 0.73, 1.3], "600 K": [0.73, 0.74, 0.79, 1.4], "900 K": [0.83, 0.83, 0.89, 1.6]}, "seebeck_mass_in_electron_masses": {"300 K": [0.65, 0.65, 0.66, 0.49], "600 K": [0.66, 0.66, 0.67, 0.4], "900 K": [0.66, 0.66, 0.65, 0.36]}, "highest_power_factor_over_relaxation_time_1e10_W_per_m_K2_s": {"300 K": 3.2, "600 K": 8.3, "900 K": 12}, "doping_at_that_power_factor_per_cm3": {"300 K": 4e+19, "600 K": 1e+20, "900 K": 1e+20}, "seebeck_coefficient_at_that_power_factor_microvolt_per_K": {"300 K": -137, "600 K": -146, "900 K": -165}, "gap_of_these_bands_eV": 4.36}, "structure": {"cell": {"a": 12.781, "c": 9.401}, "sites": [["Ba", "18f", 0.0388, 0.4701, 0.3055], ["In", "3a", 0, 0, 0], ["In", "3b", 0, 0, 0.5], ["B", "18f", 0.0553, 0.1864, 0.235], ["O", "18f", 0.0114, 0.2579, 0.1866], ["O", "18f", 0.032, 0.8834, 0.1451], ["O", "18f", 0.0496, 0.1621, 0.3799]], "relaxed_in": "r²SCAN", "starting_structure": "a calculated one from the Materials Project"}, "ground_state": {"method": "r²SCAN", "program": "dft", "energy_above_hull_meV_per_atom": 0, "magnetic_order": "none"}, "notes_on_the_results": {"notes": ["The bands have a gap of 4.36 eV, against a gap of 4.36 eV without spin–orbit coupling.", "Within 0.3 eV of their bottom, the conduction bands have minima at Γ (one valley)."]}, "run_times": {"this_property": ["r²SCAN+SOC single point with band energies, 3 runs (32 atoms, 3×3×3 k-mesh): from 18 s (bands at 19 k-points) to 73 s (bands at 82 k-points) on 16 vCPUs (AMD EPYC), summing to 2.0 min.", "BoltzTraP2, band interpolation and Boltzmann transport (32 atoms, 18 bands, 77 irreducible k-points): 6 s on 4 vCPUs (Intel Xeon).", "BoltzTraP2, band interpolation and search for valleys (32 atoms, 18 bands, 77 irreducible k-points): 2 s on 4 vCPUs (Intel Xeon).", "Together these used 32 vCPU-minutes."]}}